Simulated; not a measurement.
{"formula": "LaSiBO5", "space_group": "P3_1", "property": "point defect", "of": {"defect": "Ge on B's site"}, "method": {"name": "DD-RSH-CAM supercell at one k-point, with the atoms held where r²SCAN left them after a search in PBEsol, and corrected for its size", "program": "VASP 6.6.1, with our DFT code for the band gap and the permittivities, and pydefect 0.10.1 for the correction", "known_error": "Seventeen donors' levels were 0.19 eV from measured ones on average, but the six deeper than 0.1 eV were 0.4 off and the worst 1.7."}, "notes": ["Charges from +1 to −1 were calculated, in a supercell of 72 atoms whose images lie 9.6 Å apart. There, at one mean-value k-point, away from Γ, VASP relaxed eleven defect structures with PBEsol, and then, with r²SCAN, the best at each charge that the defect held. A relaxation stops, often at its first step in the second functional, once it is predicted to gain under 4 meV more in the first or 8 meV in the second, and that gain is counted. One that runs out of steps may have up to 50 meV left. The size correction (after Kumagai and Oba) uses a static permittivity of 10.4 to 11.8 by axis.", "Only the nearest neighbours are listed, so longer bonds may be left out.", "In our tests on nine oxides of Zn, Cd or main-group metals, DD-RSH-CAM's gap was always wider than the measured one, by 0.7 eV on average. So this gap may be too wide, and levels may lie nearer one edge or both than is given.", "The remaining notes are on the crystal's structure and ground state.", "The gap in r²SCAN is typically 20 to 30% too narrow, by our tests."], "caution": "Some of these results are doubtful; see the notes after them.", "values": {"host_band_gap_eV": 9.17, "stable_charges": [1, -1], "transition_levels": [{"charges": "+1/-1", "above_valence_band_eV": 5.27, "below_conduction_band_eV": 3.9}]}, "structure": {"cell": {"a": 6.89, "c": 6.738}, "sites": [["La", "3a", -0.0008, 0.4093, 0], ["Si", "3a", -0.002, 0.4135, 0.5016], ["B", "3a", 0.1011, 0.1133, 0.3123], ["O", "3a", -0.0513, 0.9476, 0.4518], ["O", "3a", 0.1348, 0.6068, 0.6611], ["O", "3a", 0.1532, 0.3465, 0.361], ["O", "3a", 0.3324, 0.1414, 0.3137], ["O", "3a", 0.5458, 0.3987, 0.6716]], "relaxed_in": "r²SCAN", "starting_structure": "a measured one from the Crystallography Open Database"}, "ground_state": {"method": "r²SCAN", "program": "our DFT code", "energy_above_hull_meV_per_atom": 0, "magnetic_order": "none"}, "notes_on_the_results": {"notes": ["VASP then ran DD-RSH-CAM on three of the defect's structures and on the perfect cell, with the atoms held. Those are the states that were stable in r²SCAN or might become so, and the hybrid hasn't tested any other charge. The valence-band top is the perfect cell's highest level, moved by r²SCAN's step from its k-point to the true top, and the gap of 9.2 eV is DD-RSH-CAM's by our DFT code. DD-RSH-CAM's share of exact exchange falls from 100% at short range to 31% at long range, which is the inverse of the crystal's electronic permittivity, and is half way between at 0.3 Å.", "As the Fermi level rises through the gap, the defect's charge goes from +1 to −1. (+1/−1) lies 5.27 eV above the valence-band top and 3.90 eV below the conduction-band bottom. It takes more than one electron at once (negative U), and there the charge 0 lies 0.32 eV higher.", "Counting from the valence-band top, the study from r²SCAN's energies, in HSE06's gap of 7.2 eV, has (+1/−1) at 3.64 eV. That puts (+1/−1) 3.54 eV below HSE06's conduction-band bottom.", "At a charge of +1, it has 4 O at 1.73 to 1.76 Å, where B had 4 O at 1.44 to 1.51 Å. At a charge of −1, it has 4 O at 1.86 to 2.20 Å, where B had 4 O at 1.44 to 1.51 Å, and lies 0.7 Å off the site, and 3 O atoms have moved 0.7 to 0.8 Å away from the defect's site.", "At a charge of −1, DD-RSH-CAM leaves a force of 0.9 eV/Å, net of any in the perfect cell, on an atom, so that state might gain up to some tenths of an eV by relaxing.", "Much of the conduction-band bottom lies on La, whose 4f levels r²SCAN misplaces, so the defect's levels are less sure than usual.", "The remaining notes are on the crystal's structure and ground state.", "The crystal's relaxation moved far from the starting structure."]}, "run_times": {"this_property": ["Our DFT code, r²SCAN DFPT permittivity and Born charges with their ground state (24 atoms, 4×4×4 k-mesh, further k-points of its own for the field's response): 15 s on 16 vCPUs (AMD EPYC).", "Our DFT code, RPA@r²SCAN dielectric matrix at one q-point with its ground state (24 atoms, 3 k-points, 1,155 empty bands, 150 eV screening cutoff): 43 s on 16 vCPUs (AMD EPYC).", "Our DFT code, DD-RSH-CAM single point (24 atoms, 18 k-points): 2.1 min on 16 vCPUs (AMD EPYC 7R43).", "Our DFT code, DD-RSH-CAM's screened stand-in single point with band energies (24 atoms, 18 k-points, bands at 6 k-points): 82 s on 16 vCPUs (Intel Xeon 6975P-C).", "Our DFT code, r²SCAN single point (24 atoms, 4×4×4 k-mesh): 14 s on 4 vCPUs (AMD EPYC).", "Our DFT code, HSE06 single point with band energies (24 atoms, 18 k-points, bands at 6 k-points): 1.7 min on 16 vCPUs (AMD EPYC).", "Our DFT code, r²SCAN single point with band energies (24 atoms, 81 k-points, bands at 4 k-points): 20 s on 4 vCPUs (AMD EPYC).", "Our DFT code, r²SCAN DFPT Γ-point phonons, permittivity and Born charges with their ground state (24 atoms, 4×4×4 k-mesh, further k-points of its own for the field's response): 64 s on 16 vCPUs (AMD EPYC).", "pydefect, finite-size charge corrections, 12 runs: 2 to 3 s each on 4 vCPUs, summing to 25 s.", "Its runs, timed or not, include those on the perfect crystal, and the semilocal search for the defect's structures."]}}